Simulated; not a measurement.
{"material": "amorphous SiO₂/largely crystalline HfO₂ with an oxide layer of 50% Ag and 50% Tl", "family": "dipole layers between amorphous silica and largely crystalline hafnia", "design": {"dopant": "Ag", "codopant": "Tl", "share": 50}, "added_cations_1e14_per_cm2": {"Ag": 3.63, "Tl": 3.63}, "method": "Learned potentials made this structure. NEP89 quenched the two films, and PET-MAD relaxed them, and then, with every mass set to 25 u, melted the middle of the stack at 5000 K, held it at 3200 K for 4.5 ps, cooled it to 1400 K in 9 ps and then to 100 K, and relaxed it. r²SCAN at 500 eV (PAW, Γ point, dipole correction) then relaxed it for up to 12 steps, towards 0.12 eV/Å. Atoms tagged 0 stayed where the potentials put them, and those tagged 2 moved as one body. The undoped stacks' and crystalline oxides' values were calculated beforehand in the DFT code, with the same PAW files. A threshold shift is the vacuum step of a blank, which is the same stack with a layer of HfO₂, less this stack's.", "check_against_measurements": "This method missed its check: for six elements, differences between mean shifts were 0.32 V off, where 0.25 was allowed and predicting no change gives 0.44. That supports a large change's direction, and not its size. The other quantities are unchecked. No measured shift was compared for Ag. No measured shift was compared for Tl.", "limits": "There is no silicon channel, gate metal or fixed charge, and the layer was put at the interface by hand. The potentials have no explicit long-range electrostatics. PET-MAD's energies favour large dipoles more than r²SCAN's do, so it probably exaggerates differences between layers. The slab's free faces can set its gap. The melt's height is fixed by an assumed volume for each oxide, which the added thickness mostly repeats.", "note": "This is one small glass. Its step scatters from glass to glass by 0.6 to 1.2 V, depending on the layer, so only the mean of many is a prediction. A state's shares are as the DFT code divides it among the atoms, and another division would give other shares.", "zero_of_the_shifts": "The blank only adds HfO₂ to HfO₂, which should shift nothing, yet its vacuum step lies 0.26 ± 0.05 V from that of the stack with no layer, for an unknown cause. So the zero of these shifts is unsure by about that much, and those from the blank were mostly more negative than the measured ones.", "threshold_shift_of_all_cells_V": {"mean": -0.949, "standard_error": 0.081, "cells": 123, "mean_from_the_stack_with_no_layer": -0.672}, "r2SCAN": {"vacuum_step_hafnia_less_silica_eV": -0.861, "slab_gap_eV": 2.603, "highest_filled_state_shares": {"Si": 0.0, "O": 0.52, "Hf": 0.03, "Tl": 0.02, "Ag": 0.42}, "lowest_empty_state_shares": {"Si": 0.02, "O": 0.3, "Hf": 0.03, "Tl": 0.43, "Ag": 0.22}, "threshold_shift_V": -0.666, "largest_force_left_eV_per_angstrom": 0.108, "dopants": {"Ag": {"effective_coordination_number": 2.47, "oxygen_bond_angstrom": 2.216, "share_of_its_oxygens_on_Si": 0.3, "share_of_its_oxygens_on_Hf": 0.8}, "Tl": {"effective_coordination_number": 2.29, "oxygen_bond_angstrom": 2.512, "share_of_its_oxygens_on_Si": 0.5, "share_of_its_oxygens_on_Hf": 0.67}}, "Si_O_Si_bridges": 45, "oxygens_on_one_Si": 6, "O_O_bonds": 0}, "structure_from_the_learned_potentials": {"cell_angstrom": [10.5, 10.5, 29.0], "elements": "Si Si O O Si O Si O Si Si O O O O O O Si O O Si O O Si O O O O O Si O O O O Si O O Si Si O O Si O Si Si O O Si Si O O O O O O Si O O O O O O O Si O O Si O Si Si O O Si O O O Hf Hf O Hf Hf O Hf Hf O O O O O O Hf O O O O O O O O O Hf Hf O O O Hf Hf O O O Hf O O O O Hf O Hf O O Hf Hf O Hf Hf Hf Hf O O O O O Hf O Hf O O O O O Hf O O O Hf O Tl Tl Ag O Tl Ag Ag O Tl Ag O", "tags": "101011110001111000100001101100000001100111100011101010011100011000010001112212221112122122111221222121121112122221211122121121211122221121211122111111111111", "positions_angstrom": [[1.258, 4.23, 12.065], [3.743, 7.962, 6.262], [8.323, 0.005, 12.086], [6.683, 7.696, 8.157], [9.168, 5.509, 11.541], [1.225, 7.781, 9.613], [6.783, 9.94, 11.991], [2.708, 5.612, 9.317], [7.82, 4.75, 7.315], [2.595, 2.684, 7.592], [5.491, 1.182, 6.428], [3.366, 0.888, 13.204], [5.372, 5.74, 12.636], [5.954, 0.6, 12.791], [6.206, 9.9, 10.456], [7.615, 5.301, 8.834], [2.109, 6.927, 8.572], [10.08, 1.79, 8.428], [6.264, 6.854, 10.545], [6.416, 6.373, 9.042], [4.412, 10.348, 8.39], [3.906, 3.559, 7.911], [4.159, 0.345, 6.854], [9.651, 8.997, 10.613], [6.482, 8.418, 12.612], [9.396, 4.462, 7.152], [4.849, 3.081, 12.72], [4.389, 1.209, 10.772], [6.806, 7.455, 6.545], [1.114, 6.364, 7.44], [6.284, 1.548, 8.925], [2.072, 2.208, 9.028], [2.573, 7.153, 5.41], [4.028, 4.717, 9.032], [5.128, 5.672, 8.379], [0.785, 3.417, 10.72], [10.073, 7.82, 9.635], [6.64, 1.864, 7.359], [7.368, 5.939, 6.29], [2.811, 4.801, 12.145], [0.661, 3.229, 14.889], [0.179, 5.444, 12.249], [9.884, 10.234, 11.611], [9.496, 8.738, 6.617], [3.752, 9.564, 5.962], [1.523, 3.654, 6.918], [4.607, 1.47, 12.395], [0.587, 2.104, 9.728], [4.655, 4.246, 10.44], [0.493, 5.216, 5.222], [8.075, 6.386, 12.485], [6.892, 3.44, 7.082], [1.207, 3.257, 13.364], [9.544, 8.254, 8.178], [1.056, 6.641, 5.848], [9.477, 6.448, 10.22], [0.374, 9.868, 12.804], [0.116, 0.944, 10.768], [3.296, 7.754, 7.826], [2.926, 1.389, 6.701], [8.011, 1.134, 6.962], [9.847, 2.25, 14.858], [4.419, 4.502, 12.021], [10.473, 7.84, 5.665], [5.292, 7.533, 5.93], [9.605, 1.288, 6.934], [10.063, 10.273, 6.552], [5.302, 0.479, 9.626], [0.107, 3.94, 6.214], [7.954, 8.522, 6.075], [10.096, 2.412, 5.826], [6.55, 6.828, 12.122], [8.455, 4.829, 18.421], [10.432, 7.202, 17.687], [1.847, 4.027, 21.961], [8.566, 0.526, 23.343], [9.073, 0.955, 16.241], [4.565, 7.532, 21.767], [3.32, 0.528, 23.352], [5.98, 2.278, 22.242], [0.528, 2.288, 20.007], [1.607, 2.423, 18.017], [9.721, 3.958, 19.699], [9.817, 4.031, 21.756], [7.468, 2.185, 16.424], [9.816, 0.529, 21.76], [4.616, 2.282, 23.719], [5.703, 9.132, 20.137], [4.565, 0.532, 21.765], [0.733, 5.778, 22.242], [8.414, 2.282, 19.614], [7.866, 5.873, 16.181], [1.734, 2.576, 15.935], [9.814, 7.53, 21.757], [1.846, 7.53, 21.962], [8.194, 0.286, 18.011], [9.864, 2.281, 23.717], [7.424, 9.279, 23.766], [7.423, 5.774, 23.772], [7.02, 9.196, 18.62], [5.98, 9.278, 22.244], [0.218, 4.73, 15.35], [0.083, 0.946, 17.658], [2.173, 2.279, 23.778], [9.758, 5.489, 16.934], [9.711, 0.506, 19.563], [0.058, 5.803, 20.155], [2.174, 9.279, 23.777], [0.504, 9.346, 20.038], [3.318, 7.529, 23.354], [7.095, 0.528, 21.951], [4.566, 4.036, 21.767], [1.845, 0.529, 21.964], [5.68, 0.408, 18.192], [0.733, 2.278, 22.246], [5.394, 2.284, 20.015], [6.703, 6.008, 17.99], [3.15, 5.749, 20.174], [9.865, 9.275, 23.717], [8.569, 7.525, 23.343], [9.794, 7.667, 19.676], [7.422, 2.276, 23.766], [4.294, 0.272, 19.63], [4.233, 7.257, 19.698], [0.732, 9.278, 22.245], [4.463, 4.28, 19.545], [7.096, 4.029, 21.952], [0.282, 4.021, 17.967], [5.893, 5.838, 20.104], [3.396, 8.975, 19.116], [7.092, 7.526, 21.959], [3.318, 4.028, 23.353], [9.864, 5.776, 23.714], [8.568, 4.026, 23.342], [5.981, 3.957, 18.06], [3.134, 3.676, 18.213], [4.615, 5.779, 23.728], [8.896, 9.838, 15.259], [2.172, 5.779, 23.773], [6.811, 2.136, 18.362], [4.602, 6.102, 18.043], [7.957, 7.289, 18.982], [4.617, 9.281, 23.723], [5.978, 5.776, 22.25], [8.549, 9.4, 19.997], [2.626, 9.316, 11.947], [3.294, 0.37, 15.501], [1.735, 8.334, 18.012], [8.524, 4.077, 11.35], [0.292, 8.46, 14.668], [8.758, 2.742, 12.948], [7.978, 7.96, 15.524], [2.784, 1.044, 18.746], [3.663, 4.915, 16.124], [7.347, 3.959, 15.089], [6.271, 7.948, 17.294]]}, "structure_after_r2SCAN": {"cell_angstrom": [10.5, 10.5, 29.0], "elements": "Si Si O O Si O Si O Si Si O O O O O O Si O O Si O O Si O O O O O Si O O O O Si O O Si Si O O Si O Si Si O O Si Si O O O O O O Si O O O O O O O Si O O Si O Si Si O O Si O O O Hf Hf O Hf Hf O Hf Hf O O O O O O Hf O O O O O O O O O Hf Hf O O O Hf Hf O O O Hf O O O O Hf O Hf O O Hf Hf O Hf Hf Hf Hf O O O O O Hf O Hf O O O O O Hf O O O Hf O Tl Tl Ag O Tl Ag Ag O Tl Ag O", "tags": "101011110001111000100001101100000001100111100011101010011100011000010001112212221112122122111221222121121112122221211122121121211122221121211122111111111111", "positions_angstrom": [[1.081, 4.146, 12.054], [3.743, 7.962, 6.262], [8.253, -0.002, 12.02], [6.683, 7.696, 8.157], [9.08, 5.516, 11.487], [1.223, 7.78, 9.608], [6.722, 9.912, 11.989], [2.71, 5.618, 9.316], [7.82, 4.75, 7.315], [2.595, 2.684, 7.592], [5.491, 1.182, 6.428], [3.256, 0.914, 13.142], [5.235, 5.727, 12.615], [5.884, 0.565, 12.797], [6.156, 9.886, 10.452], [7.615, 5.301, 8.834], [2.109, 6.927, 8.572], [10.08, 1.79, 8.428], [6.195, 6.828, 10.538], [6.416, 6.373, 9.042], [4.412, 10.348, 8.39], [3.906, 3.559, 7.911], [4.159, 0.345, 6.854], [9.699, 9.033, 10.62], [6.382, 8.389, 12.581], [9.396, 4.462, 7.152], [4.825, 3.06, 12.736], [4.382, 1.234, 10.757], [6.806, 7.455, 6.545], [1.114, 6.364, 7.44], [6.284, 1.548, 8.925], [2.072, 2.208, 9.028], [2.573, 7.153, 5.41], [4.028, 4.717, 9.032], [5.128, 5.672, 8.379], [0.694, 3.454, 10.627], [10.074, 7.849, 9.641], [6.64, 1.864, 7.359], [7.368, 5.939, 6.29], [2.672, 4.616, 12.218], [-0.044, 2.95, 14.643], [0.072, 5.418, 12.22], [9.85, 10.267, 11.636], [9.496, 8.738, 6.617], [3.752, 9.564, 5.962], [1.523, 3.654, 6.918], [4.54, 1.438, 12.39], [0.576, 2.097, 9.717], [4.571, 4.222, 10.462], [0.493, 5.216, 5.222], [7.979, 6.352, 12.456], [6.892, 3.44, 7.082], [0.777, 3.09, 13.243], [9.544, 8.254, 8.178], [1.056, 6.641, 5.848], [9.428, 6.505, 10.221], [0.266, 9.897, 12.887], [0.125, 0.953, 10.786], [3.296, 7.754, 7.826], [2.926, 1.389, 6.701], [8.011, 1.134, 6.962], [9.192, 1.916, 14.51], [4.296, 4.46, 12.033], [10.473, 7.84, 5.665], [5.292, 7.533, 5.93], [9.605, 1.288, 6.934], [10.063, 10.273, 6.552], [5.289, 0.487, 9.626], [0.107, 3.94, 6.214], [7.954, 8.522, 6.075], [10.096, 2.412, 5.826], [6.448, 6.795, 12.115], [7.517, 4.519, 18.108], [9.488, 6.879, 17.358], [0.9, 3.71, 21.628], [7.62, 0.209, 23.01], [8.27, 0.673, 15.897], [3.619, 7.215, 21.435], [2.373, 0.211, 23.02], [5.034, 1.96, 21.909], [-0.402, 1.973, 19.696], [0.702, 2.127, 17.78], [8.774, 3.643, 19.372], [8.871, 3.713, 21.424], [6.705, 1.944, 16.109], [8.87, 0.212, 21.428], [3.669, 1.964, 23.386], [4.782, 8.822, 19.784], [3.619, 0.215, 21.432], [-0.213, 5.461, 21.91], [7.491, 1.951, 19.276], [6.978, 5.538, 15.846], [0.964, 2.282, 15.729], [8.868, 7.212, 21.425], [0.9, 7.213, 21.63], [7.321, -0.046, 17.627], [8.918, 1.964, 23.384], [6.478, 8.962, 23.434], [6.477, 5.457, 23.439], [6.108, 8.901, 18.257], [5.034, 8.961, 21.912], [-0.609, 4.418, 15.068], [-0.783, 0.636, 17.341], [1.227, 1.961, 23.445], [8.84, 5.156, 16.606], [8.785, 0.18, 19.226], [-0.88, 5.488, 19.821], [1.228, 8.962, 23.444], [-0.436, 9.016, 19.691], [2.372, 7.211, 23.022], [6.149, 0.211, 21.618], [3.619, 3.718, 21.434], [0.899, 0.211, 21.632], [4.785, 0.12, 17.828], [-0.214, 1.961, 21.913], [4.501, 1.967, 19.683], [5.795, 5.703, 17.65], [2.236, 5.442, 19.848], [8.918, 8.957, 23.384], [7.623, 7.208, 23.011], [8.849, 7.346, 19.348], [6.476, 1.959, 23.433], [3.417, -0.031, 19.298], [3.299, 6.956, 19.365], [-0.214, 8.96, 21.913], [3.562, 3.973, 19.235], [6.15, 3.711, 21.619], [-0.672, 3.681, 17.648], [4.971, 5.52, 19.772], [2.476, 8.68, 18.76], [6.146, 7.209, 21.626], [2.372, 3.711, 23.021], [8.918, 5.458, 23.381], [7.622, 3.708, 23.009], [5.046, 3.639, 17.695], [2.196, 3.411, 17.944], [3.669, 5.462, 23.396], [8.162, 9.525, 14.94], [1.226, 5.462, 23.441], [5.925, 1.842, 17.993], [3.706, 5.819, 17.712], [7.006, 6.988, 18.673], [3.671, 8.964, 23.39], [5.032, 5.459, 21.917], [7.602, 9.099, 19.663], [2.502, 9.342, 11.926], [2.421, 0.121, 15.287], [0.802, 8.067, 17.632], [8.416, 4.126, 11.155], [-0.403, 8.155, 14.462], [8.256, 2.714, 12.664], [7.129, 7.689, 15.269], [1.903, 0.745, 18.444], [2.812, 4.557, 15.835], [6.394, 3.638, 14.668], [5.399, 7.647, 16.908]]}, "run_times": ["melt and quench of 2 cells with the learned potential PET-MAD, 64 runs (156 atoms): 1,989 to 6,281 s each on 4 vCPUs (AMD EPYC, Intel Xeon).", "r²SCAN relaxation, 124 runs (156 atoms): 122 to 889 s each on 16 vCPUs (AMD EPYC, Intel Xeon).", "HSE06 single point, 4 runs (156 atoms): 450 to 810 s each on 16 vCPUs (AMD EPYC, Intel Xeon)."]}